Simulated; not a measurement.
{"material": "Hf0.5Zr0.5O2 with La on 6.25% of the cation sites, Al on 6.25% of the cation sites and compensating vacancies on 3.12% of the O sites, stress-free", "wanted": "its permittivity, stiffness and piezoelectric constants", "series": ["Hf0.5Zr0.5O2 with n La on cation sites, n Al on cation sites and n anion vacancies, in a cell of 32 formula units, stress-free: the number n changes", "Fluorite oxides with 2 La on cation sites, 2 Al on cation sites and 2 anion vacancies, in a cell of 32 formula units, stress-free: the host changes", "Hf0.5Zr0.5O2 with 2 La on cation sites, 2 X on cation sites and 2 anion vacancies, in a cell of 32 formula units, stress-free: the element X changes"], "method": "Plane-wave PAW DFT in our DFT code, at 0 K, in a neutral periodic cell of 32 formula units, Hf14Zr14La2Al2O62, with a smooth cutoff centred at 570 eV (510 in HSE06). Structures were searched with the learned potential PET-MAD, and relaxed on the forces of r²SCAN+rVV10. The cations are in one fixed quasi-random arrangement. Vacancies and guest anions are on the lowest sites that a search of each stress-free phase found. The search for the tetragonal phase leans against forms in which Hf and Zr lose their eighth bond, so such a form can lie lower. The cell's edges are relaxed and its angles held, but for the monoclinic one. Values in r²SCAN, PBEsol, LDA and HSE06 are each relaxed again in that functional, on its own lattice. Gaps are between the last filled and the first empty level on four k-points that include Γ, after a search for lower electronic states. Optical permittivities and Born charges are by perturbation theory, on k-points that our DFT code refines. The ions' harmonic response, the stiffness and the Berry phases are by finite differences on the k-point (¼, ¼, ¼), and in HSE06 on those four points.", "definitions": "Permittivities are relative and at fixed strain, stiffnesses are at fixed field, and piezoelectric constants are the proper ones. All are those of one domain, with no part from moving walls, hopping defects or a change of phase. Axes 1, 2 and 3 are x, y and z, which lie along or near each cell's a, b and c. In the polar phase a is the long axis, and c points along the polarisation as counted from the fluorite structure. The tetragonal phase has a cell like the fluorite's, and its fourfold axis is that of its largest shift, which is usually a. d33f is along c, with the plane across it clamped. A mean is a third of the trace. The effective polar frequency is that at which one vibration with all the Born charges' strength would give the ions' part of the permittivity. The shifts are means along axis 3, for a field or a strain along it, and linearity is tested only there. Coordinations are Hoppe's effective ones.", "known_errors": ["Mean errors of r²SCAN+rVV10 against measurements at room temperature, with marks that were set beforehand: monoclinic and polar fluorites' static permittivity, 17% on 4 values (mark 25%); bulk yttria-stabilised zirconia's static permittivity, 21% on 4 values (mark 20%) and 44% on 1 change with doping, which misses; doped tetragonal and cubic films' static permittivity, 41% on 6 values (mark 25%), which misses; yttria-stabilised zirconia's optical permittivity, 9% on 1 value (mark 10%).", "For HfO2 and its alloys alone, the sizes were off by these amounts: static permittivity −31 to +145% (8 values).", "For ZrO2 and its alloys alone, the sizes were off by these amounts: static permittivity −11 to +27% (6 values); optical permittivity +9% (1 value).", "Laboratories differ by up to about half on these permittivities. Stiffnesses, piezoelectric constants, strained films and uncompensated vacancies weren't checked against measurements.", "Against denser k-meshes, in one or two doped cells, the semilocal permittivities, stiffnesses and e33 moved by 0.2% at most, and the shears' e by under 2%, but the one k-point splits tetragonal HfO2's two equal principal values by up to 6%.", "In 16 polar cells VASP, along our DFT code's patterns of shifts, differed on average by 2.9% in the ions' part of ε33, 3.7% in e33 and 0.6% in C33.", "In 3 doped hafnias, the standard deviation between two or three quasi-random arrangements was 0 to 2% in the monoclinic phase's mean static permittivity, 1 to 5% in the polar one's, 18 to 39% in the tetragonal one's and 7 to 43% in e33.", "In 5 doped zirconias, the standard deviation between two or three quasi-random arrangements was 0 to 1% in the monoclinic phase's mean static permittivity, 1 to 10% in the polar one's, 2 to 7% in the tetragonal one's and 3 to 32% in e33."], "doubts": ["Some of these results are doubtful; see the notes after them."], "phases": {"polar orthorhombic (Pca2₁)": {"mean_static_permittivity": {"r²SCAN+rVV10": 29.2, "r²SCAN": 29.3, "PBEsol": 30.1, "LDA": 36.5, "HSE06": 27.8}, "static_permittivity_11_22_33": {"r²SCAN+rVV10": [20.6, 27.1, 39.8], "r²SCAN": [21.2, 28.3, 38.5], "PBEsol": [21.8, 28.6, 39.9], "LDA": [21.0, 28.0, 60.7], "HSE06": [20.5, 27.0, 35.8]}, "mean_optical_permittivity": {"r²SCAN+rVV10": 4.73, "r²SCAN": 4.7, "PBEsol": 5.14, "LDA": 5.15, "HSE06": 4.4}, "e33_C_per_m2": {"r²SCAN+rVV10": -1.52, "r²SCAN": -1.48, "PBEsol": -1.55, "LDA": -1.88, "HSE06": -1.46}, "e31_C_per_m2": {"r²SCAN+rVV10": -0.19, "r²SCAN": -0.81, "PBEsol": -0.31, "LDA": 2.7, "HSE06": -1.15}, "e32_C_per_m2": {"r²SCAN+rVV10": -1.9, "r²SCAN": -1.73, "PBEsol": -1.83, "LDA": -2.7, "HSE06": -1.57}, "e15_C_per_m2": {"r²SCAN+rVV10": -0.06, "r²SCAN": -0.16, "PBEsol": -0.08, "LDA": 0.11, "HSE06": -0.19}, "e24_C_per_m2": {"r²SCAN+rVV10": 0.93, "r²SCAN": 0.89, "PBEsol": 0.88, "LDA": 1.04, "HSE06": 0.77}, "d33_pm_per_V": {"r²SCAN+rVV10": -2.7, "r²SCAN": -2.5, "PBEsol": -3.1, "LDA": -6.8, "HSE06": -2.4}, "d31_pm_per_V": {"r²SCAN+rVV10": 3.9, "r²SCAN": 0.1, "PBEsol": 2.8, "LDA": 34.3, "HSE06": -2.2}, "d32_pm_per_V": {"r²SCAN+rVV10": -6.5, "r²SCAN": -4.7, "PBEsol": -6.0, "LDA": -24.4, "HSE06": -3.5}, "d15_pm_per_V": {"r²SCAN+rVV10": -0.9, "r²SCAN": -3.7, "PBEsol": -1.4, "LDA": 3.1, "HSE06": -4.7}, "d24_pm_per_V": {"r²SCAN+rVV10": 17.4, "r²SCAN": 16.1, "PBEsol": 16.1, "LDA": 22.0, "HSE06": 12.9}, "d33f_pm_per_V": {"r²SCAN+rVV10": -3.98, "r²SCAN": -4.0, "PBEsol": -4.37, "LDA": -4.94, "HSE06": -3.91}, "C11_C22_C33_GPa": {"r²SCAN+rVV10": [299, 364, 367], "r²SCAN": [276, 358, 360], "PBEsol": [294, 348, 353], "LDA": [298, 369, 374], "HSE06": [265, 364, 363]}, "C23_C13_C12_GPa": {"r²SCAN+rVV10": [129, 104, 126], "r²SCAN": [124, 92, 112], "PBEsol": [123, 103, 123], "LDA": [134, 124, 154], "HSE06": [122, 82, 104]}, "C44_C55_C66_GPa": {"r²SCAN+rVV10": [58, 50, 72], "r²SCAN": [59, 43, 69], "PBEsol": [57, 47, 70], "LDA": [54, 49, 63], "HSE06": [63, 39, 70]}, "Hill_bulk_and_shear_moduli_GPa": {"r²SCAN+rVV10": [192, 75], "r²SCAN": [181, 72], "PBEsol": [187, 72], "LDA": [204, 66], "HSE06": [175, 73]}, "gap_eV": {"r²SCAN+rVV10": 4.03, "r²SCAN": 4.09, "PBEsol": 3.57, "LDA": 3.54, "HSE06": 5.23}, "lattice_constants_A": {"r²SCAN+rVV10": [5.256, 5.063, 5.101], "r²SCAN": [5.278, 5.075, 5.116], "PBEsol": [5.246, 5.056, 5.094], "LDA": [5.192, 5.02, 5.053], "HSE06": [5.272, 5.067, 5.108]}, "what_explains_them_in_r²SCAN+rVV10": {"volume_per_cation_site_A3": 33.94, "density_g_per_cm3": 7.797, "by_element": {"La": {"coordination": 7.2, "bond_A": 2.423, "bader_charge_e": 2.15, "mean_born_charge_e": 4.22, "shift_against_O_pm_per_MV_per_cm": 1.78, "shift_against_O_pm_per_percent_of_strain": -1.54}, "Hf": {"coordination": 6.4, "bond_A": 2.121, "bader_charge_e": 2.72, "mean_born_charge_e": 5.14, "shift_against_O_pm_per_MV_per_cm": 1.34, "shift_against_O_pm_per_percent_of_strain": -0.76}, "Zr": {"coordination": 6.3, "bond_A": 2.13, "bader_charge_e": 2.68, "mean_born_charge_e": 5.27, "shift_against_O_pm_per_MV_per_cm": 2.02, "shift_against_O_pm_per_percent_of_strain": -1.27}, "Al": {"coordination": 4.8, "bond_A": 1.887, "bader_charge_e": 2.59, "mean_born_charge_e": 3.35, "shift_against_O_pm_per_MV_per_cm": 1.64, "shift_against_O_pm_per_percent_of_strain": -1.19}, "O": {"coordination": 3.1, "bond_A": 2.114, "bader_charge_e": -1.37, "mean_born_charge_e": -2.6}}, "largest_shear_stress_that_the_held_shape_leaves_GPa": 0.9, "anions'_mean_polar_shift_A": 0.178, "vacancies'_and_guest_anions'_sites": [{"what": "anion vacancy", "bonded_sites": ["Al", "Hf", "Zr"], "nearest_dopant_A": 2.1, "nearest_vacancy_A": 5.3}, {"what": "anion vacancy", "bonded_sites": ["Hf", "Zr", "Zr"], "nearest_dopant_A": 3.7, "nearest_vacancy_A": 5.3}], "effective_polar_frequency_per_cm": 257, "ions'_part_of_the_permittivity_33": {"linear": 35.1, "between fields of ±1 MV/cm": 36.3}, "with_the_ions_clamped": {"e33_C_per_m2": 0.43, "C33_GPa": 432}, "ions'_part_of_e33_C_per_m2": {"linear": -1.95, "between strains of ±0.5%": -1.95}}}, "tetragonal (P4₂/nmc)": {"mean_static_permittivity": {"r²SCAN+rVV10": 29.5, "r²SCAN": 30.4, "PBEsol": 32.3, "LDA": 28.4, "HSE06": 29.4}, "static_permittivity's_principal_values": {"r²SCAN+rVV10": [24.2, 31.4, 32.9], "r²SCAN": [25.3, 31.9, 34.0], "PBEsol": [24.7, 33.8, 38.5], "LDA": [24.1, 27.5, 33.6], "HSE06": [23.6, 31.2, 33.4]}, "mean_optical_permittivity": {"r²SCAN+rVV10": 4.76, "r²SCAN": 4.73, "PBEsol": 5.18, "LDA": 5.19, "HSE06": 4.43}, "Hill_bulk_and_shear_moduli_GPa": {"r²SCAN+rVV10": [205, 68]}, "gap_eV": {"r²SCAN+rVV10": 4.43, "r²SCAN": 4.43, "PBEsol": 3.94, "LDA": 3.93, "HSE06": 5.63}, "lattice_constants_A": {"r²SCAN+rVV10": [5.153, 5.122, 5.111], "r²SCAN": [5.17, 5.134, 5.123], "PBEsol": [5.144, 5.113, 5.103], "LDA": [5.091, 5.072, 5.061], "HSE06": [5.164, 5.124, 5.115]}, "share_of_Hf_and_Zr_with_eight_bonds_of_those_that_vacancies_allow": {"r²SCAN+rVV10": 0.57, "r²SCAN": 0.52, "PBEsol": 0.52, "LDA": 0.52, "HSE06": 0.52}, "what_explains_them_in_r²SCAN+rVV10": {"volume_per_cation_site_A3": 33.72, "density_g_per_cm3": 7.847, "by_element": {"La": {"coordination": 7.7, "bond_A": 2.455, "bader_charge_e": 2.17, "mean_born_charge_e": 4.25, "shift_against_O_pm_per_MV_per_cm": 1.55}, "Hf": {"coordination": 6.5, "bond_A": 2.124, "bader_charge_e": 2.72, "mean_born_charge_e": 5.19, "shift_against_O_pm_per_MV_per_cm": 1.14}, "Zr": {"coordination": 6.5, "bond_A": 2.143, "bader_charge_e": 2.69, "mean_born_charge_e": 5.29, "shift_against_O_pm_per_MV_per_cm": 1.34}, "Al": {"coordination": 4.0, "bond_A": 1.805, "bader_charge_e": 2.57, "mean_born_charge_e": 3.06, "shift_against_O_pm_per_MV_per_cm": 0.25}, "O": {"coordination": 3.1, "bond_A": 2.108, "bader_charge_e": -1.37, "mean_born_charge_e": -2.6}}, "largest_shear_stress_that_the_held_shape_leaves_GPa": 1.0, "anions'_mean_tetragonal_shift_along_a_b_c_A": [0.25, 0.09, 0.08], "vacancies'_and_guest_anions'_sites": [{"what": "anion vacancy", "bonded_sites": ["Hf", "Hf", "Zr", "Zr"], "nearest_dopant_A": 4.2, "nearest_vacancy_A": 5.2}, {"what": "anion vacancy", "bonded_sites": ["Hf", "Hf", "Zr", "Zr"], "nearest_dopant_A": 4.3, "nearest_vacancy_A": 5.2}], "effective_polar_frequency_per_cm": 256, "ions'_part_of_the_permittivity_33": {"linear": 28.0, "between fields of ±1 MV/cm": 28.2}}}, "monoclinic (P2₁/c)": {"mean_static_permittivity": {"r²SCAN+rVV10": 20.2, "r²SCAN": 20.9, "PBEsol": 21.2, "LDA": 20.0, "HSE06": 19.7}, "static_permittivity's_principal_values": {"r²SCAN+rVV10": [17.3, 20.2, 23.1], "r²SCAN": [18.2, 20.4, 24.1], "PBEsol": [18.6, 20.9, 24.2], "LDA": [17.2, 20.5, 22.2], "HSE06": [17.4, 19.2, 22.4]}, "mean_optical_permittivity": {"r²SCAN+rVV10": 4.61, "r²SCAN": 4.57, "PBEsol": 4.99, "LDA": 5.01, "HSE06": 4.27}, "Hill_bulk_and_shear_moduli_GPa": {"r²SCAN+rVV10": [173, 84]}, "gap_eV": {"r²SCAN+rVV10": 4.3, "r²SCAN": 4.38, "PBEsol": 3.86, "LDA": 3.78, "HSE06": 5.56}, "lattice_constants_A": {"r²SCAN+rVV10": [5.287, 5.118, 5.199], "r²SCAN": [5.311, 5.137, 5.207], "PBEsol": [5.286, 5.119, 5.191], "LDA": [5.231, 5.073, 5.152], "HSE06": [5.312, 5.145, 5.195]}, "what_explains_them_in_r²SCAN+rVV10": {"angles_deg": [90.0, 90.0, 98.2], "volume_per_cation_site_A3": 34.81, "density_g_per_cm3": 7.603, "by_element": {"La": {"coordination": 6.9, "bond_A": 2.402, "bader_charge_e": 2.15, "mean_born_charge_e": 4.23, "shift_against_O_pm_per_MV_per_cm": 0.61}, "Hf": {"coordination": 6.5, "bond_A": 2.119, "bader_charge_e": 2.71, "mean_born_charge_e": 5.1, "shift_against_O_pm_per_MV_per_cm": 0.61}, "Zr": {"coordination": 6.5, "bond_A": 2.139, "bader_charge_e": 2.68, "mean_born_charge_e": 5.2, "shift_against_O_pm_per_MV_per_cm": 0.62}, "Al": {"coordination": 4.6, "bond_A": 1.894, "bader_charge_e": 2.59, "mean_born_charge_e": 3.32, "shift_against_O_pm_per_MV_per_cm": 0.98}, "O": {"coordination": 3.2, "bond_A": 2.118, "bader_charge_e": -1.37, "mean_born_charge_e": -2.57}}, "largest_shear_stress_that_the_held_shape_leaves_GPa": 1.9, "vacancies'_and_guest_anions'_sites": [{"what": "anion vacancy", "bonded_sites": ["Al", "Hf", "Zr"], "nearest_dopant_A": 2.1, "nearest_vacancy_A": 8.6}, {"what": "anion vacancy", "bonded_sites": ["Al", "Hf", "Hf"], "nearest_dopant_A": 2.1, "nearest_vacancy_A": 8.6}], "effective_polar_frequency_per_cm": 318, "ions'_part_of_the_permittivity_33": {"linear": 15.7, "between fields of ±1 MV/cm": 15.8}}}}, "changes": {"from": "Hf0.5Zr0.5O2, stress-free", "the polar phase's mean static permittivity": {"r²SCAN+rVV10": 6.3, "r²SCAN": 5.7, "PBEsol": 5.9, "LDA": 13.8, "HSE06": 5.1, "methods_agree_on_the_sign": "yes"}, "the polar phase's e33, in C/m²": {"r²SCAN+rVV10": 0.0, "r²SCAN": -0.11, "PBEsol": -0.11, "LDA": -0.27, "HSE06": -0.11, "methods_agree_on_the_sign": "too close to tell"}, "the polar phase's d33 with its plane clamped, in pm/V": {"r²SCAN+rVV10": -0.1, "r²SCAN": -0.52, "PBEsol": -0.55, "LDA": -0.78, "HSE06": -0.59, "methods_agree_on_the_sign": "yes"}, "the tetragonal phase's mean static permittivity": {"r²SCAN+rVV10": -30.7, "r²SCAN": -46.9, "PBEsol": -31.1, "LDA": -17.8, "HSE06": -33.5, "methods_agree_on_the_sign": "yes"}, "the monoclinic phase's mean static permittivity": {"r²SCAN+rVV10": 1.7, "r²SCAN": 2.1, "PBEsol": 1.8, "LDA": 1.5, "HSE06": 1.6, "methods_agree_on_the_sign": "yes"}}, "r²SCAN+rVV10_structure_of_the_polar_phase": {"cell_A": [[10.513, 0.0, 0.0], [0.0, 10.126, 0.0], [0.0, 0.0, 10.203]], "fractional_positions": {"La": "0.0057 0.0062 0.9992; 0.4987 0.4869 0.4852", "Hf": "0.9793 0.9917 0.5069; 0.0218 0.7623 0.2541; 0.9800 0.4962 0.4969; 0.0046 0.2620 0.7485; 0.7343 0.7618 0.5067; 0.7370 0.2604 0.5169; 0.5100 0.7440 0.7473; 0.5182 0.7615 0.2461; 0.4843 0.4835 0.0166; 0.5132 0.2561 0.7583; 0.2727 0.9866 0.2357; 0.2413 0.7458 0.9943; 0.2367 0.7611 0.5054; 0.2398 0.2565 0.0124", "Zr": "0.0108 0.7536 0.7460; 0.9899 0.4997 0.9877; 0.9856 0.2588 0.2495; 0.7559 0.9919 0.7547; 0.7715 0.9802 0.2398; 0.7320 0.7453 0.9801; 0.7685 0.5085 0.2380; 0.7316 0.2693 0.0079; 0.5024 0.0014 0.9944; 0.4798 0.9955 0.5047; 0.2634 0.9871 0.7568; 0.2665 0.4893 0.7591; 0.2539 0.4934 0.2482; 0.2353 0.2665 0.5185", "Al": "0.7792 0.5007 0.7377; 0.4959 0.2364 0.2450", "O": "0.8614 0.8571 0.8708; 0.8811 0.8585 0.6264; 0.8690 0.8568 0.3793; 0.8876 0.8581 0.1360; 0.9232 0.5902 0.8145; 0.8149 0.5930 0.5770; 0.9341 0.5968 0.3236; 0.8258 0.5996 0.0703; 0.8446 0.3687 0.8661; 0.8903 0.3609 0.6195; 0.8400 0.3723 0.3744; 0.8888 0.3709 0.1177; 0.9078 0.1111 0.8211; 0.8165 0.0944 0.5847; 0.9016 0.1089 0.3541; 0.8411 0.1262 0.1127; 0.6084 0.8749 0.8661; 0.6345 0.9001 0.6203; 0.6176 0.9117 0.3656; 0.6462 0.8852 0.1120; 0.6791 0.6346 0.8150; 0.5684 0.6775 0.5714; 0.6736 0.6530 0.3360; 0.5710 0.6532 0.0764; 0.5931 0.3686 0.8983; 0.6547 0.3863 0.6517; 0.6014 0.2926 0.3725; 0.6374 0.4004 0.1344; 0.6578 0.1274 0.8726; 0.5753 0.1518 0.5943; 0.5844 0.1405 0.1261; 0.3655 0.8505 0.8747; 0.3841 0.8620 0.6273; 0.3677 0.8556 0.3746; 0.3968 0.8609 0.1241; 0.4289 0.5871 0.8370; 0.3173 0.6076 0.5971; 0.4245 0.5959 0.2947; 0.3125 0.5763 0.0680; 0.3561 0.3524 0.8885; 0.3784 0.3464 0.6401; 0.3318 0.3676 0.3818; 0.3909 0.3402 0.1414; 0.4234 0.0923 0.8239; 0.3152 0.0932 0.5787; 0.4046 0.1093 0.3303; 0.3325 0.0868 0.0645; 0.1247 0.8707 0.8659; 0.1323 0.8934 0.6222; 0.1163 0.9139 0.3699; 0.1541 0.8676 0.1269; 0.1632 0.6339 0.8417; 0.0656 0.6606 0.5711; 0.1786 0.6554 0.3387; 0.0707 0.6494 0.0871; 0.1078 0.3754 0.8784; 0.1329 0.4011 0.6290; 0.0921 0.3634 0.3817; 0.1306 0.3842 0.1246; 0.1628 0.1381 0.8575; 0.0705 0.1551 0.5826; 0.1260 0.1341 0.1807"}}, "notes_on_the_results": {"doubts": ["In every method the polar cell lies 32 to 36% of the way from the pure phase to the tetragonal phase, so its piezoelectric constants can be far from an undistorted one's.", "In every method the tetragonal cell has distorted with the cell's own period, and only 52 to 57% of the Hf and Zr that could have eight bonds keep them. That can halve its permittivity."]}, "run_times": ["one phase's search with PET-MAD, and its r²SCAN+rVV10 relaxations in our DFT code, 6 runs (94 atoms): 736 to 4,093 s each on 8 vCPUs (AMD EPYC).", "r²SCAN+rVV10 relaxations and responses to fields and strains, for 3 phases, in our DFT code (94 atoms): 2,955 s on 16 vCPUs (AMD EPYC).", "the phases relaxed again in r²SCAN, in our DFT code, with steps from PET-MAD (94 atoms): 263 s on 8 vCPUs (AMD EPYC).", "r²SCAN relaxations and responses to fields and strains, for 3 phases, in our DFT code (94 atoms): 1,203 s on 16 vCPUs (AMD EPYC).", "the phases relaxed again in PBEsol, in our DFT code, with steps from PET-MAD (94 atoms): 203 s on 8 vCPUs (AMD EPYC).", "PBEsol relaxations and responses to fields and strains, for 3 phases, in our DFT code (94 atoms): 1,416 s on 16 vCPUs (AMD EPYC).", "the phases relaxed again in LDA, in our DFT code, with steps from PET-MAD (94 atoms): 172 s on 8 vCPUs (AMD EPYC).", "LDA relaxations and responses to fields and strains, for 3 phases, in our DFT code (94 atoms): 1,479 s on 16 vCPUs (AMD EPYC).", "HSE06 relaxations and responses to fields and strains, for 3 phases, in our DFT code (94 atoms): 456 s on one H200."]}